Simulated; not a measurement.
{"fragment": "Si", "formula": "Si", "covered_by": "Si*, 12 in the cell, or 7.9 a nm²", "face": "TaSi₂(10-12)", "about": "Part of a network of reactions for the thermal atomic layer deposition of TaSi2 on itself. The slab was cut from the crystal at rev-vdW-DF2's lattice (a = 4.800, c = 6.586 Å), and is 7.6 Å thick, with its lowest 52% of atoms held and Si outermost. In rev-vdW-DF2 it had the lowest surface energy of 24 endings of 6 low-index faces that aren't polar, each in its smallest cell, at chemical potentials midway between those of the film's equilibria with its two neighbouring solids. In rev-vdW-DF2's tests of this slab with Cl, CO and an adatom, a finer k-mesh than the energies' moved an energy of adsorption by up to 0.009 eV (0.6%), a wider cell (where the site was the same) by 0.01 eV (0.7%), and more held layers by 0.06 eV (3.8%), where the percentages are of those energies' mean size.", "method": "Plane-wave PAW DFT in our DFT code. rev-vdW-DF2 made the structures and vibrations, from starts that learned potentials proposed, and r²SCAN+rVV10, optB88-vdW and RPBE are single points on those structures. optB88-vdW is close kin to rev-vdW-DF2, so their agreement shows little. RPBE has no dispersion, so it binds large fragments too weakly, to the slab and to each other. A star marks what is adsorbed. Energies are electronic, with no zero-point energy unless they say so. PET-MAD ran with D3 dispersion. The slab is Ta27Si60, with its lowest 45 atoms held, in a cell of 1.53 nm² by 22.5 Å, with a dipole correction. Its k-mesh is 2×2 shifted for structures and 3×3 shifted for energies, which are extrapolated from a Gaussian smearing of 0.2 eV. Each energy had a search for lower electronic states. rev-vdW-DF2's also tested for a magnet, and the other methods have spin only where it found one. In a bond or a structure the slab's atoms are marked (s) and the layer's (l), and z is from the slab's highest atom under the layer alone. Atoms count as bonded within 1.22 times the sum of their covalent radii plus 0.1 Å, and hollows of different stacking aren't told apart. Wavenumbers are with the slab held still, so by the reduced mass the stretch of a bond to one of its atoms is too low, by up to about half where that atom is much the lighter. The layer is held still too, so the stretch of a heavy atom's bond to one of its light atoms can be several times too low. The layer serves as the surface. Its atoms stay near their places in the lowest arrangement found in which all touch the slab, and none of the slab's moves by over about 1.8 Å. Each energy is taken against that layer alone. Whatever the equation names is added to the whole layer. Whether such a layer would form, or last at a process's temperature, isn't tested here.", "the_layer_alone_in_rev-vdW-DF2": {"copies_by_their_bonds": {"Si to 2 Si and 2 Ta": 6, "Si to 2 Si and 1 Ta": 3, "Si to 3 Si and 1 Ta": 3}, "contacts_of_bonding_length_between_copies": {"Si–Si": 12}}, "known_errors": ["Against 9 binding energies of H, O and small molecules on Ru, Rh and Ir, derived from measurements, the mean absolute error was 0.33 eV (29% of the mean size) in rev-vdW-DF2, 0.49 (43%) in r²SCAN+rVV10, 0.33 (29%) in optB88-vdW and 0.29 (25%) in RPBE. In rev-vdW-DF2, all of them were too strong. RPBE's error is mostly that of NH₃ and two alkanes, which it binds too weakly or not at all. In rev-vdW-DF2, 7 differences between them of over 0.2 eV (0.61 on average) were 25% off, and 100% had the right sign. So rev-vdW-DF2 missed our pass mark (0.2 eV and 25%, with differences under 50% off and 85% right in sign). Trends between faces are barely tested. No measured case had a halogen, a precursor or a large ligand, or was on Mo or a compound.", "No measured case had B, Si, P, a bare cluster or a C–C scission, and the error in an energy of formation grows with each atom.", "That check is of clean faces. Among spectators only two values were checked, water's binding among O on Ru and CO's barrier to burning among O on Rh (with 0.44 of a layer, against the measured 0.5), and the mean absolute error was 0.18 eV (20% of the mean size) in rev-vdW-DF2, 0.33 (37%) in r²SCAN+rVV10, 0.18 (21%) in optB88-vdW and 0.27 (30%) in RPBE. These are too few for a pass.", "A lower arrangement may exist. A fragment that is no step's reactant has seldom had such a start.", "Of 161 random states and tops on covered faces, a search twice as long from another seed found one lower by over 0.1 eV for 29 (18%), by 1.12 eV at most, and only a higher one for 25. It found one for 1 of the 2 that had none.", "In 14 random cases with no spin in the narrower cells, VASP's r²SCAN+rVV10 gave the saddles' heights over their two ends within 0.008 eV of this program's on average (1.0% of their mean size), and 0.04 eV at worst."], "search": "The learned potential PET-MAD relaxed 32 starts. Another learned potential relaxed the lowest again, with more starts. DFT relaxed 5 of the proposed structures.", "reaction": "SiH4(g) → Si* + 2 H2(g)", "its_energy_eV": {"covered": {"rev-vdW-DF2": 0.01, "r²SCAN+rVV10": 0.09, "optB88-vdW": 0.13, "RPBE": 0.25, "range": "0.24 eV, 200% of their mean size (0.12 eV without RPBE)", "signs": "too near zero to tell"}, "clean": {"rev-vdW-DF2": -0.34, "r²SCAN+rVV10": -0.26, "optB88-vdW": -0.26, "RPBE": -0.15}}, "rise_from_the_clean_face_eV": {"rev-vdW-DF2": 0.35, "r²SCAN+rVV10": 0.35, "optB88-vdW": 0.38, "RPBE": 0.4, "range": "0.05 eV, 14% of their mean size (0.03 eV without RPBE)", "signs": "agree"}, "in_rev-vdW-DF2": {"bonded": "Si to 2 Si and 1 Ta", "bonded_on_the_clean_face": "Si to 3 Si and 1 Ta", "bonds_to_the_slab_Å": {"Si1–Si(l)": [2.33], "Si1–Si(s)": [2.37], "Si1–Ta(s)": [2.86]}, "bader_charge_e": 0.19, "work_function_eV": {"the_layer_alone": 4.83, "with_it": 4.82}, "wavenumbers_cm-1": "101 266 301", "structure_Å": "Si1 0.00 0.00 1.79; Ta(s) 0.98 0.57 -0.83; Si(s) -1.35 -0.69 -0.03; Si(l) -0.12 2.20 1.02"}, "run_times": ["a search for a fragment's layers with the learned potential PET-MAD (120 atoms): 3,167 s on 16 vCPUs (AMD EPYC).", "anneals by molecular dynamics, and relaxations with a learned potential, and not DFT (99 atoms): 112 s on one shared H100.", "relaxations with a learned potential, and not DFT, 2 runs (99 to 100 atoms): 1 to 11 s each on one shared H100.", "rev-vdW-DF2 relaxation of a slab in our DFT code, 10 runs (99 to 100 atoms): 76 to 320 s each on 16 vCPUs (AMD EPYC, Intel Xeon).", "rev-vdW-DF2 single point on a slab in our DFT code, with a search for lower electronic states, 4 runs (99 to 100 atoms): 100 to 724 s each on 16 vCPUs (AMD EPYC, Intel Xeon).", "a search for a fragment's poses with the learned potential PET-MAD (100 atoms): 113 s on 16 vCPUs (AMD EPYC).", "r²SCAN+rVV10 single point on a slab in our DFT code, with a search for lower electronic states, 2 runs (99 to 100 atoms): 167 to 263 s each on 16 vCPUs (AMD EPYC, Intel Xeon).", "optB88-vdW single point on a slab in our DFT code, with a search for lower electronic states, 2 runs (99 to 100 atoms): 53 to 64 s each on 16 vCPUs (AMD EPYC).", "RPBE single point on a slab in our DFT code, with a search for lower electronic states, 2 runs (99 to 100 atoms): 38 to 55 s each on 16 vCPUs (AMD EPYC).", "rev-vdW-DF2 force constants of an adsorbate by finite differences in our DFT code (100 atoms): 102 s on 16 vCPUs (AMD EPYC)."]}